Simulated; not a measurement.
{"formula": "Y5Ga2", "space_group": "C2/c", "property": "relaxed structure and formation energy", "method": {"name": "r²SCAN", "program": "dft", "known_error": "On alloys and other crystals with few anions or none in our tests, it missed measured formation enthalpies by 0.05 eV per atom and volumes by 1.5% on average. Its competing phases and elements may have used any of our builds. Put on one zero, their energies agreed within 0.13 meV per atom in nine of ten, but about one magnetic run in fifty ended in another state."}, "notes": ["A learned potential took the relaxation's first steps, and DFT finished it. No distortion of lower symmetry was looked for, except any that an order of spins or orbitals brings, so the crystal may be unstable against one.", "The hull is built from a list of measured and predicted phases of these elements, in the same method. Most of those were relaxed by a learned potential and then loosely by DFT, which in a few left the potential's cell as it was.", "In our tests the cohesive energies of 22 transition metals missed by 0.4 eV per atom on average, and a compound carries its elements' errors in proportion.", "The states at the Fermi level are averaged over about 0.1 eV.", "A label such as Y1 counts that element's sites, in the structure's order.", "The formation energy is relative to hcp Y (ferromagnetic in r²SCAN, unlike the real metal; the moments lower that metal by about 40 meV per Y atom) and α-Ga.", "Our list of phases has no other structure of this formula, so none was compared.", "r²SCAN can give a metal moments that are too large, or that the real one lacks, and can choose the wrong order."], "values": {"formation_energy_eV_per_atom": -0.442, "energy_above_hull_meV_per_atom": 24, "cohesive_energy_eV_per_atom": 4.2, "band_gap_eV": 0.0, "states_at_fermi_level_per_eV_per_atom": 0.44, "unenhanced_sommerfeld_coefficient_mJ_per_K2_per_mol_of_atoms": 1.03, "density_g_per_cm3": 4.86, "volume_Å3_per_atom": 28.53, "magnetic_order": "ferromagnetic", "kind_of_order_is_decided_in_this_method": true, "net_moment_μB_per_formula_unit": 2.94, "dimensions_of_bonding": 3, "is_polar": false, "nearest_neighbours_Å": {"Y–Ga": 2.95}, "neighbours": {"Y1": "4 Ga at 2.98 Å and 8 Y (4 at 3.58, 2 at 3.59 and 2 at 3.76 Å)", "Y2": "4 Ga (2 at 2.95 to 2.99 and 2 at 3.42 to 3.81 Å, the nearest two 137° apart) and 8 Y at 3.58 to 3.78 Å", "Y3": "3 Ga (1 at 3.00, 1 at 3.02 and 1 at 3.18 Å) and 7 Y at 3.53 to 3.78 Å", "Ga": "9 Y at 2.95 to 3.81 Å"}, "lowest_mixture_of_other_formulas": [{"formula": "Y3Ga2", "space_group": "I4/mcm", "share_of_atoms": 0.714, "formation_energy_eV_per_atom": -0.653, "structure_is_from": "the Materials Project"}, {"formula": "Y", "share_of_atoms": 0.286}], "energy_above_that_mixture_meV_per_atom": 24}, "structure": {"cell": {"a": 16.196, "b": 6.315, "c": 7.867, "beta": 96.9}, "sites": [["Y", "4e", 0, 0.1067, 0.25], ["Y", "8f", 0.0926, 0.3773, 0.92], ["Y", "8f", 0.2218, 0.0687, 0.3255], ["Ga", "8f", 0.1058, 0.1926, 0.5792]], "relaxed_in": "r²SCAN", "before_relaxation": {"source": "a calculated one from the Alexandria database", "space_group": "C2/c", "cell": {"a": 15.844, "b": 6.288, "c": 8.031, "beta": 97.36}, "sites": [["Y", "4e", 0, 0.1179, 0.25], ["Y", "8f", 0.0938, 0.3676, 0.9222], ["Y", "8f", 0.221, 0.0773, 0.3197], ["Ga", "8f", 0.1044, 0.1941, 0.5812]]}}, "notes_on_the_results": {"notes": ["The relaxed crystal is itself among the listed phases, one from Alexandria."]}, "run_times": {"relaxation_and_ground_state": ["The learned potential PET-MAD, first guess at the structure, which DFT may not use (14 atoms): 11 s on 4 vCPUs (Intel Xeon).", "r²SCAN single point (14 atoms, 30 k-points, spin-polarised): 34 s on 4 vCPUs (AMD EPYC).", "r²SCAN single point, 20 runs: from 9 s (14 atoms, 135 k-points, light settings) to 1.8 min (28 atoms, 80 k-points, spin-polarised, light settings) on 16 vCPUs (AMD EPYC), summing to 17 min.", "r²SCAN relaxation, 4 runs (spin-polarised): from 47 s (14 atoms, 100 k-points, 6 steps) to 5.0 min (28 atoms, 120 k-points, 4 steps) on 16 vCPUs (AMD EPYC), summing to 13 min.", "r²SCAN single point with band energies (14 atoms, 240 k-points, bands at 164 k-points, spin-polarised): 81 s on 16 vCPUs (AMD EPYC).", "Together these used 8.2 vCPU-hours."]}}